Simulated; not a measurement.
{"material": "amorphous SiO₂/largely crystalline HfO₂ with an oxide layer of 75% B and 25% Zr", "family": "dipole layers between amorphous silica and largely crystalline hafnia", "design": {"dopant": "B", "codopant": "Zr", "share": 25}, "added_cations_1e14_per_cm2": {"B": 5.44, "Zr": 1.81}, "method": "Learned potentials made this structure. NEP89 quenched the two films, and PET-MAD relaxed them, and then, with every mass set to 25 u, melted the middle of the stack at 5000 K, held it at 3200 K for 4.5 ps, cooled it to 1400 K in 9 ps and then to 100 K, and relaxed it. r²SCAN at 500 eV (PAW, Γ point, dipole correction) then relaxed it for up to 12 steps, towards 0.12 eV/Å. Atoms tagged 0 stayed where the potentials put them, and those tagged 2 moved as one body. The undoped stacks' and crystalline oxides' values were calculated beforehand in the DFT code, with the same PAW files. A threshold shift is the vacuum step of a blank, which is the same stack with a layer of HfO₂, less this stack's.", "check_against_measurements": "This method missed its check: for six elements, differences between mean shifts were 0.32 V off, where 0.25 was allowed and predicting no change gives 0.44. That supports a large change's direction, and not its size. The other quantities are unchecked. No measured shift was compared for B. No measured shift was compared for Zr.", "limits": "There is no silicon channel, gate metal or fixed charge, and the layer was put at the interface by hand. The potentials have no explicit long-range electrostatics. PET-MAD's energies favour large dipoles more than r²SCAN's do, so it probably exaggerates differences between layers. The slab's free faces can set its gap. The melt's height is fixed by an assumed volume for each oxide, which the added thickness mostly repeats.", "note": "This is one small glass. Its step scatters from glass to glass by 0.6 to 1.2 V, depending on the layer, so only the mean of many is a prediction. A state's shares are as the DFT code divides it among the atoms, and another division would give other shares.", "zero_of_the_shifts": "The blank only adds HfO₂ to HfO₂, which should shift nothing, yet its vacuum step lies 0.26 ± 0.05 V from that of the stack with no layer, for an unknown cause. So the zero of these shifts is unsure by about that much, and those from the blank were mostly more negative than the measured ones. This layer's mean shift is negative from the blank and positive from the stack with no layer, so the calculation doesn't show which way it moves a threshold.", "threshold_shift_of_all_cells_V": {"mean": -0.006, "standard_error": 0.083, "cells": 126, "mean_from_the_stack_with_no_layer": 0.252}, "r2SCAN": {"vacuum_step_hafnia_less_silica_eV": -0.391, "slab_gap_eV": 3.955, "highest_filled_state_shares": {"O": 0.96, "Si": 0.0, "Hf": 0.04, "B": 0.0, "Zr": 0.0}, "lowest_empty_state_shares": {"O": 0.3, "Si": 0.01, "Hf": 0.14, "B": 0.03, "Zr": 0.52}, "threshold_shift_V": -1.198, "largest_force_left_eV_per_angstrom": 0.115, "dopants": {"B": {"effective_coordination_number": 2.94, "oxygen_bond_angstrom": 1.362, "share_of_its_oxygens_on_Si": 0.35, "share_of_its_oxygens_on_Hf": 0.59}, "Zr": {"effective_coordination_number": 4.98, "oxygen_bond_angstrom": 2.062, "share_of_its_oxygens_on_Si": 0.27, "share_of_its_oxygens_on_Hf": 0.73}}, "Si_O_Si_bridges": 43, "oxygens_on_one_Si": 10, "O_O_bonds": 0}, "structure_from_the_learned_potentials": {"cell_angstrom": [10.5, 10.5, 29.0], "elements": "O Si O O Si O O O O O O O Si Si O O Si Si O O Si O O O O O O Si Si O Si Si O Si Si Si O Si O O O Si Si O O O O O Si Si O O Si Si O O O O O O Si O O O O Si O O O O Si O O O O Hf O O Hf O O O O O O O Hf O O O O O O Hf O O O O Hf O O O Hf Hf O O Hf Hf O O O O O O O O Hf O Hf O Hf Hf O Hf O Hf O Hf O Hf Hf O Hf O O Hf O Hf Hf O O Hf O Hf O B B Zr O O B O Zr O O O O O O O B O B O B", "tags": "111010100010011100000100100111111011000101011111000100100001010010110010122222112211112221212122112212111122211111121222122221212111212122211211111111111111111111111", "positions_angstrom": [[2.388, 5.277, 10.504], [3.744, 9.58, 15.111], [0.041, 1.184, 10.261], [10.174, 3.996, 5.356], [6.317, 1.704, 11.995], [6.128, 1.006, 5.834], [5.931, 1.788, 10.395], [4.032, 7.667, 8.457], [0.287, 7.834, 7.672], [8.171, 8.088, 8.022], [5.792, 0.216, 12.362], [9.475, 1.37, 5.747], [5.433, 10.312, 6.728], [3.173, 4.106, 9.659], [9.666, 9.071, 9.975], [9.068, 10.144, 12.019], [9.619, 8.668, 8.422], [2.504, 10.096, 6.99], [2.319, 4.42, 5.735], [2.261, 8.677, 6.188], [0.765, 8.012, 6.128], [6.818, 7.038, 10.019], [1.303, 0.606, 6.617], [10.314, 9.224, 5.517], [8.349, 7.416, 12.038], [5.412, 8.695, 6.411], [7.575, 3.194, 5.658], [2.497, 5.582, 12.115], [4.899, 9.382, 12.185], [4.633, 4.128, 10.384], [6.831, 6.97, 11.621], [9.308, 0.138, 10.439], [10.254, 3.906, 9.88], [4.936, 7.294, 7.153], [5.134, 4.39, 11.921], [0.659, 2.675, 10.482], [6.409, 2.52, 7.96], [6.594, 1.3, 9.022], [6.242, 6.45, 7.6], [2.179, 2.803, 9.873], [8.523, 5.543, 8.58], [9.391, 8.599, 12.475], [10.264, 0.127, 6.401], [8.047, 0.79, 9.662], [10.293, 3.58, 14.137], [3.968, 9.409, 13.504], [6.38, 5.452, 12.012], [5.808, 8.045, 12.221], [9.132, 2.937, 6.065], [0.816, 5.0, 5.988], [6.099, 10.469, 8.211], [1.894, 8.115, 10.266], [6.217, 2.586, 6.335], [9.75, 4.507, 8.454], [2.474, 7.174, 12.336], [9.269, 3.171, 7.669], [0.504, 5.069, 7.586], [4.152, 6.164, 6.277], [0.719, 6.55, 5.424], [4.141, 9.312, 10.721], [3.755, 4.588, 6.507], [3.871, 5.009, 12.732], [2.544, 9.824, 8.582], [3.454, 4.271, 8.071], [2.602, 0.163, 15.368], [7.463, 6.754, 8.593], [8.504, 5.306, 17.49], [5.466, 2.966, 12.598], [3.888, 0.28, 6.587], [4.923, 3.544, 6.009], [3.227, 8.684, 9.515], [9.679, 10.195, 7.864], [1.171, 1.448, 18.725], [2.739, 2.38, 21.624], [0.013, 2.371, 21.818], [4.143, 7.621, 22.114], [2.771, 0.623, 23.575], [8.023, 0.623, 23.575], [9.903, 4.874, 15.764], [3.638, 8.028, 15.716], [0.007, 5.868, 21.823], [8.017, 4.122, 23.59], [9.276, 4.181, 20.025], [3.938, 4.07, 19.949], [0.142, 3.475, 16.969], [4.077, 7.271, 19.966], [9.39, 4.118, 22.114], [2.767, 4.12, 23.584], [0.332, 0.616, 23.634], [0.948, 6.041, 15.902], [2.73, 5.866, 21.627], [9.016, 0.847, 20.016], [7.98, 5.866, 21.628], [8.054, 5.808, 19.501], [7.989, 2.382, 21.628], [0.013, 9.366, 21.815], [8.065, 3.42, 15.476], [3.463, 2.098, 17.579], [1.48, 2.371, 23.206], [8.019, 7.619, 23.579], [1.446, 6.993, 18.667], [5.578, 7.626, 23.644], [9.154, 9.701, 15.975], [7.115, 3.87, 17.179], [2.821, 9.804, 17.886], [6.765, 4.052, 19.201], [4.143, 4.122, 22.114], [6.731, 2.374, 23.211], [5.259, 9.37, 21.822], [7.802, 1.942, 12.588], [9.015, 7.628, 19.864], [8.35, 2.425, 18.028], [3.475, 5.759, 17.555], [1.426, 4.023, 19.424], [5.09, 9.979, 16.047], [0.328, 7.619, 23.639], [2.778, 2.44, 19.558], [5.583, 0.622, 23.636], [9.395, 7.617, 22.111], [5.576, 4.122, 23.643], [8.422, 9.493, 19.192], [4.148, 0.624, 22.11], [2.767, 7.619, 23.581], [6.727, 5.871, 23.214], [5.264, 2.375, 21.821], [7.282, 2.011, 19.652], [5.256, 5.874, 21.828], [1.325, 0.218, 16.945], [2.737, 9.369, 21.626], [2.628, 5.711, 19.529], [1.938, 7.416, 16.817], [0.687, 8.87, 16.267], [1.479, 9.366, 23.206], [9.782, 10.145, 17.862], [7.989, 9.369, 21.627], [10.275, 2.902, 18.735], [0.325, 4.118, 23.64], [9.4, 0.618, 22.109], [6.729, 9.371, 23.208], [6.654, 0.119, 19.201], [4.911, 3.926, 16.794], [1.475, 5.866, 23.21], [6.382, 6.887, 19.395], [4.666, 0.041, 18.194], [10.302, 0.815, 15.458], [5.219, 7.538, 19.271], [4.622, 5.308, 17.028], [8.77, 1.886, 14.388], [5.728, 6.021, 16.715], [7.801, 0.408, 15.189], [8.288, 7.352, 14.481], [1.225, 4.978, 12.905], [5.977, 8.081, 16.381], [9.179, 8.482, 14.131], [0.418, 8.246, 12.163], [8.788, 6.157, 14.669], [5.78, 1.982, 17.651], [5.168, 8.542, 18.309], [0.651, 2.807, 12.101], [7.023, 7.752, 14.749], [4.649, 2.67, 17.339], [4.088, 0.871, 19.933], [0.566, 3.796, 13.044], [7.709, 8.763, 17.262], [1.584, 7.886, 11.574]]}, "structure_after_r2SCAN": {"cell_angstrom": [10.5, 10.5, 29.0], "elements": "O Si O O Si O O O O O O O Si Si O O Si Si O O Si O O O O O O Si Si O Si Si O Si Si Si O Si O O O Si Si O O O O O Si Si O O Si Si O O O O O O Si O O O O Si O O O O Si O O O O Hf O O Hf O O O O O O O Hf O O O O O O Hf O O O O Hf O O O Hf Hf O O Hf Hf O O O O O O O O Hf O Hf O Hf Hf O Hf O Hf O Hf O Hf Hf O Hf O O Hf O Hf Hf O O Hf O Hf O B B Zr O O B O Zr O O O O O O O B O B O B", "tags": "111010100010011100000100100111111011000101011111000100100001010010110010122222112211112221212122112212111122211111121222122221212111212122211211111111111111111111111", "positions_angstrom": [[2.373, 5.243, 10.512], [3.443, 9.588, 14.926], [0.035, 1.184, 10.228], [10.174, 3.996, 5.356], [6.265, 1.66, 11.937], [6.128, 1.006, 5.834], [5.85, 1.751, 10.355], [4.032, 7.667, 8.457], [0.287, 7.834, 7.672], [8.171, 8.088, 8.022], [5.8, 0.156, 12.313], [9.475, 1.37, 5.747], [5.433, 10.312, 6.728], [3.162, 4.085, 9.654], [9.661, 9.08, 9.969], [9.077, 10.139, 12.002], [9.619, 8.668, 8.422], [2.504, 10.096, 6.99], [2.319, 4.42, 5.735], [2.261, 8.677, 6.188], [0.765, 8.012, 6.128], [6.744, 7.016, 9.985], [1.303, 0.606, 6.617], [10.314, 9.224, 5.517], [8.275, 7.431, 11.932], [5.412, 8.695, 6.411], [7.575, 3.194, 5.658], [2.474, 5.538, 12.126], [4.852, 9.364, 12.124], [4.617, 4.097, 10.383], [6.758, 6.943, 11.584], [9.301, 0.152, 10.434], [10.254, 3.91, 9.876], [4.936, 7.294, 7.153], [5.114, 4.349, 11.921], [0.656, 2.668, 10.468], [6.409, 2.52, 7.96], [6.594, 1.3, 9.022], [6.242, 6.45, 7.6], [2.171, 2.782, 9.843], [8.523, 5.543, 8.58], [9.348, 8.569, 12.403], [10.264, 0.127, 6.401], [8.038, 0.8, 9.658], [10.09, 3.611, 14.012], [3.808, 9.46, 13.343], [6.356, 5.416, 11.989], [5.702, 7.984, 12.197], [9.132, 2.937, 6.065], [0.816, 5.0, 5.988], [6.099, 10.469, 8.211], [1.887, 8.098, 10.258], [6.217, 2.586, 6.335], [9.75, 4.507, 8.454], [2.445, 7.132, 12.32], [9.269, 3.171, 7.669], [0.504, 5.069, 7.586], [4.152, 6.164, 6.277], [0.719, 6.55, 5.424], [4.151, 9.323, 10.649], [3.755, 4.588, 6.507], [3.855, 4.972, 12.732], [2.544, 9.824, 8.582], [3.454, 4.271, 8.071], [2.264, 0.129, 15.15], [7.463, 6.754, 8.593], [8.111, 5.32, 17.248], [5.428, 2.911, 12.587], [3.888, 0.28, 6.587], [4.923, 3.544, 6.009], [3.213, 8.672, 9.498], [9.679, 10.195, 7.864], [0.791, 1.396, 18.515], [2.289, 2.354, 21.388], [-0.437, 2.346, 21.582], [3.693, 7.595, 21.878], [2.321, 0.597, 23.339], [7.573, 0.598, 23.339], [9.585, 4.883, 15.633], [3.331, 8.023, 15.49], [-0.443, 5.842, 21.587], [7.567, 4.096, 23.353], [8.834, 4.13, 19.786], [3.526, 4.037, 19.704], [-0.259, 3.401, 16.783], [3.665, 7.229, 19.732], [8.94, 4.093, 21.878], [2.317, 4.094, 23.348], [-0.118, 0.591, 23.397], [0.613, 6.062, 15.748], [2.28, 5.84, 21.391], [8.602, 0.88, 19.773], [7.53, 5.84, 21.392], [7.653, 5.785, 19.267], [7.54, 2.356, 21.392], [-0.436, 9.34, 21.579], [7.754, 3.443, 15.258], [3.057, 2.053, 17.337], [1.031, 2.345, 22.97], [7.57, 7.593, 23.343], [1.052, 6.981, 18.465], [5.128, 7.6, 23.408], [8.744, 9.676, 15.827], [6.721, 3.865, 16.913], [2.455, 9.704, 17.637], [6.352, 4.063, 18.93], [3.693, 4.097, 21.877], [6.282, 2.348, 22.975], [4.81, 9.345, 21.586], [7.779, 1.924, 12.4], [8.592, 7.604, 19.645], [7.927, 2.418, 17.786], [3.095, 5.736, 17.337], [0.993, 3.981, 19.206], [4.768, 9.977, 15.886], [-0.122, 7.594, 23.403], [2.366, 2.418, 19.331], [5.133, 0.597, 23.4], [8.945, 7.591, 21.875], [5.126, 4.096, 23.406], [8.017, 9.491, 19.009], [3.699, 0.598, 21.874], [2.318, 7.593, 23.345], [6.277, 5.846, 22.978], [4.814, 2.349, 21.585], [6.851, 2.029, 19.411], [4.806, 5.848, 21.592], [0.967, 0.195, 16.746], [2.287, 9.344, 21.39], [2.199, 5.667, 19.3], [1.606, 7.456, 16.65], [0.302, 8.856, 16.13], [1.03, 9.341, 22.97], [9.381, 10.168, 17.679], [7.539, 9.344, 21.39], [9.847, 2.814, 18.55], [-0.124, 4.092, 23.404], [8.95, 0.593, 21.872], [6.28, 9.345, 22.972], [6.237, 0.118, 19.004], [4.487, 3.892, 16.524], [1.026, 5.84, 22.974], [5.967, 6.829, 19.128], [4.283, 0.014, 18.001], [10.007, 0.761, 15.273], [4.805, 7.485, 19.039], [4.22, 5.274, 16.776], [8.589, 1.902, 14.278], [5.326, 5.986, 16.438], [7.496, 0.456, 15.005], [8.124, 7.359, 14.352], [1.214, 4.938, 12.929], [5.62, 8.051, 16.211], [9.053, 8.451, 14.03], [0.363, 8.147, 12.124], [8.529, 6.12, 14.415], [5.373, 1.987, 17.459], [4.773, 8.51, 18.098], [0.642, 2.799, 12.077], [6.906, 7.835, 14.713], [4.237, 2.646, 17.1], [3.649, 0.836, 19.705], [0.484, 3.79, 13.01], [7.314, 8.782, 17.143], [1.553, 7.834, 11.555]]}, "run_times": ["melt and quench of 2 cells with the learned potential PET-MAD, 64 runs (165 atoms): 2,003 to 8,393 s each on 4 vCPUs (AMD EPYC, Intel Xeon).", "r²SCAN relaxation, 128 runs (165 atoms): 113 to 844 s each on 16 vCPUs (AMD EPYC, Intel Xeon).", "HSE06 single point, 4 runs (165 atoms): 447 to 680 s each on 16 vCPUs (AMD EPYC, Intel Xeon)."]}